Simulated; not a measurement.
{"formula": "Zn2OSe", "space_group": "I-42d", "property": "elastic stiffness", "method": {"name": "r²SCAN, from the stresses under strains of about 1% with the atoms relaxed, at 0 K", "program": "dft", "known_error": "In our tests of r²SCAN on semiconductors and insulators without moments, the bulk modulus was typically 6% from the measured one (167 crystals), and the shear modulus 4%, mostly too high (57)."}, "notes": ["The constants are the independent ones, in Voigt's notation, with x along a and y in the plane of a and b.", "The first three moduli are a polycrystal's, as Hill's means of Reuss's and Voigt's bounds, and they give the sound speeds and the Debye temperature. The hydrostatic bulk modulus is a single crystal's, in the limit of zero pressure. The minimum conductivity is Cahill's estimate of what vibrations alone would carry in the same solid fully disordered, at high temperature, and isn't the crystal's.", "An elastically stable crystal can still have unstable vibrations.", "The remaining notes are on the crystal's structure and ground state.", "The gap of an oxide of Zn, Cd, In or tetravalent Sn in r²SCAN is often half the real one."], "structure": {"cell": {"a": 5.092, "c": 10.129}, "sites": [["Zn", "8d", 0.176, 0.25, 0.125], ["O", "4a", 0, 0, 0], ["Se", "4b", 0, 0, 0.5]], "relaxed_in": "r²SCAN", "starting_structure": "a calculated one from the Alexandria database"}, "values": {"bulk_modulus_GPa": 98.2, "shear_modulus_GPa": 35.5, "young_modulus_GPa": 94.9, "poisson_ratio": 0.34, "elastically_stable": true, "elastic_constants_GPa": {"C11": 122, "C12": 82.8, "C13": 86.4, "C33": 130, "C44": 57.2, "C66": 43.9}, "density_g_per_cm3": 5.71, "hydrostatic_bulk_modulus_GPa": 98.1, "bulk_modulus_bounds_GPa": [98.1, 98.3], "shear_modulus_bounds_GPa": [31.4, 39.5], "universal_anisotropy_index": 1.3, "bulk_over_shear_modulus": 2.77, "young_moduli_along_x_y_z_GPa": [54.4, 54.4, 57.3], "linear_compressibilities_along_x_y_z_per_TPa": [3.74, 3.74, 2.71], "longitudinal_sound_speed_km_per_s": 5.05, "transverse_sound_speed_km_per_s": 2.49, "mean_sound_speed_km_per_s": 2.8, "debye_temperature_K": 328, "minimum_lattice_thermal_conductivity_W_per_m_K": 0.86}, "ground_state": {"method": "r²SCAN", "program": "dft", "energy_above_hull_meV_per_atom": 102, "magnetic_order": "none"}, "run_times": {"this_property": ["r²SCAN relaxation in a fixed cell for the elastic constants, 4 runs (8 atoms, 128 k-points): from 34 s (4 steps) to 59 s (5 steps) on 4 vCPUs (AMD EPYC), summing to 3.0 min."]}}